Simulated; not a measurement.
{"formula": "Cu2MnGeS4", "space_group": "Pmn2_1", "property": "electric field gradients and quadrupole couplings", "method": {"name": "r²SCAN", "program": "dft", "known_error": "In our tests on 74 crystals, none a known magnet or with a U, 83 quadrupole couplings lay typically 10% from the measured ones, but small ones can be far off, and in four salts with nearly degenerate d orbitals Fe's Mössbauer splittings were mostly 1.6 to 3 times too large."}, "notes": ["The gradients are for atoms at rest. Vzz is the tensor's principal value of largest size. A coupling is the size of eQVzz/h, for the isotope's tabulated quadrupole moment Q (Stone, IAEA, INDC(NDS)-0833, 2021). A site's number counts its element's sites in the structure's order.", "The gradients are those of the magnetic state, whose order, uneven filling of the orbitals or slight distortion can give a site a gradient or an asymmetry that the structure's symmetry forbids. Where it makes a site's atoms differ, the largest is given. An NQR line leaves out the hyperfine field of that order, which would split it.", "The remaining notes are on the crystal's structure and ground state.", "r²SCAN can choose the wrong magnetic order, or give one to a crystal that really has none."], "caution": "The crystal's structure or ground state is in some doubt; see the notes after the results.", "values": {"sites": {"Cu": {"Vzz_1e21_V_per_m2": -1.57, "asymmetry": 0.73, "Vzz_axis": "at 48° to its shortest bond (to S)", "isotope": "63Cu", "quadrupole_coupling_size_MHz": 8.36, "highest_NQR_line_MHz": 4.53}, "Mn": {"Vzz_1e21_V_per_m2": 1.48, "asymmetry": 0.11, "isotope": "55Mn", "quadrupole_coupling_size_MHz": 11.8, "highest_NQR_line_MHz": 3.54}, "Ge": {"Vzz_1e21_V_per_m2": 0.44, "asymmetry": 0.55, "isotope": "73Ge", "quadrupole_coupling_size_MHz": 2.08, "highest_NQR_line_MHz": 0.338}, "S1": {"Vzz_1e21_V_per_m2": 12.5, "asymmetry": 0.08, "isotope": "33S", "quadrupole_coupling_size_MHz": 21.0, "highest_NQR_line_MHz": 10.5}, "S2": {"Vzz_1e21_V_per_m2": 13.2, "asymmetry": 0.05, "isotope": "33S", "quadrupole_coupling_size_MHz": 22.2, "highest_NQR_line_MHz": 11.1}, "S3": {"Vzz_1e21_V_per_m2": 12.3, "asymmetry": 0.06, "isotope": "33S", "quadrupole_coupling_size_MHz": 20.7, "highest_NQR_line_MHz": 10.3}}}, "structure": {"cell": {"a": 7.569, "b": 6.467, "c": 6.216}, "sites": [["Cu", "4b", 0.2496, 0.1734, 0], ["Mn", "2a", 0, 0.3399, 0.494], ["Ge", "2a", 0, 0.6731, 0.9935], ["S", "2a", 0, 0.343, 0.8823], ["S", "2a", 0, 0.6866, 0.3552], ["S", "4b", 0.2385, 0.8402, 0.8669]], "relaxed_in": "r²SCAN", "starting_structure": "a calculated one from the Materials Project"}, "ground_state": {"method": "r²SCAN", "program": "dft", "energy_above_hull_meV_per_atom": 0, "magnetic_order": "antiferromagnetic"}, "notes_on_the_results": {"notes": ["By Löwdin's projections, Cu's d orbitals hold 9.80 electrons, and dxy + dx²−y² − (dxz + dyz)/2 − dz² is −0.02, with z along the axis of Vzz. These counts move charge from anions to cations, so they compare only between sites with like neighbours, and to about 0.03 electron. A positive imbalance makes Vzz more positive, but uneven p orbitals, which aren't counted, often outweigh it.", "The remaining notes are on the crystal's structure and ground state.", "Without a U, the gap in r²SCAN of a compound with moments on an open d shell can be several times too narrow."]}, "run_times": {"this_property": ["r²SCAN single point with electric field gradients (32 atoms, 80 k-points, spin-polarised): 1.7 min on 16 vCPUs (Intel Xeon).", "r²SCAN single point (32 atoms, 80 k-points, spin-polarised): 3.1 min on 16 vCPUs (Intel Xeon).", "Together these used 77 vCPU-minutes."]}}